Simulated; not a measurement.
{"material": "amorphous SiO₂/largely crystalline HfO₂ with an oxide layer of 75% Ag and 25% C", "family": "dipole layers between amorphous silica and largely crystalline hafnia", "design": {"dopant": "C", "codopant": "Ag", "share": 75}, "added_cations_1e14_per_cm2": {"Ag": 5.44, "C": 1.81}, "method": "Learned potentials made this structure. NEP89 quenched the two films, and PET-MAD relaxed them, and then, with every mass set to 25 u, melted the middle of the stack at 5000 K, held it at 3200 K for 4.5 ps, cooled it to 1400 K in 9 ps and then to 100 K, and relaxed it. r²SCAN at 500 eV (PAW, Γ point, dipole correction) then relaxed it for up to 12 steps, towards 0.12 eV/Å. Atoms tagged 0 stayed where the potentials put them, and those tagged 2 moved as one body. The undoped stacks' and crystalline oxides' values were calculated beforehand in the DFT code, with the same PAW files. A threshold shift is the vacuum step of a blank, which is the same stack with a layer of HfO₂, less this stack's. In trials with C alone, no chain of bonds joined the silica to the hafnia in 12 of 16 cells. The shift of such a cell is that of two separate faces with the oxide between them, and not of a bonded gate stack. About half of the carbon was free CO₂.", "check_against_measurements": "This method missed its check: for six elements, differences between mean shifts were 0.32 V off, where 0.25 was allowed and predicting no change gives 0.44. That supports a large change's direction, and not its size. The other quantities are unchecked. No measured shift was compared for Ag. No measured shift was compared for C.", "limits": "There is no silicon channel, gate metal or fixed charge, and the layer was put at the interface by hand. The potentials have no explicit long-range electrostatics. PET-MAD's energies favour large dipoles more than r²SCAN's do, so it probably exaggerates differences between layers. The slab's free faces can set its gap. The melt's height is fixed by an assumed volume for each oxide, which the added thickness mostly repeats.", "note": "This is one small glass. Its step scatters from glass to glass by 0.6 to 1.2 V, depending on the layer, so only the mean of many is a prediction. A state's shares are as the DFT code divides it among the atoms, and another division would give other shares.", "zero_of_the_shifts": "The blank only adds HfO₂ to HfO₂, which should shift nothing, yet its vacuum step lies 0.26 ± 0.05 V from that of the stack with no layer, for an unknown cause. So the zero of these shifts is unsure by about that much, and those from the blank were mostly more negative than the measured ones.", "threshold_shift_of_all_cells_V": {"mean": -0.906, "standard_error": 0.093, "cells": 125, "mean_from_the_stack_with_no_layer": -0.631}, "r2SCAN": {"vacuum_step_hafnia_less_silica_eV": -1.865, "slab_gap_eV": 2.547, "highest_filled_state_shares": {"O": 0.36, "Si": 0.0, "Hf": 0.04, "Ag": 0.6, "C": 0.0}, "lowest_empty_state_shares": {"O": 0.42, "Si": 0.02, "Hf": 0.11, "Ag": 0.45, "C": 0.01}, "threshold_shift_V": 0.981, "largest_force_left_eV_per_angstrom": 0.063, "dopants": {"Ag": {"effective_coordination_number": 3.06, "oxygen_bond_angstrom": 2.268, "share_of_its_oxygens_on_Si": 0.41, "share_of_its_oxygens_on_Hf": 0.47}, "C": {"effective_coordination_number": 2.33, "oxygen_bond_angstrom": 1.216, "share_of_its_oxygens_on_Si": 0.0, "share_of_its_oxygens_on_Hf": 0.4}}, "Si_O_Si_bridges": 47, "oxygens_on_one_Si": 3, "O_O_bonds": 0}, "structure_from_the_learned_potentials": {"cell_angstrom": [10.5, 10.5, 29.0], "elements": "O Si O O O O Si O O O Si O O Si O O Si Si Si O O Si O O O Si Si O Si O O O Si O O Si Si O O Si O Si O Si O O O O Si Si O O Si O O Si O O Si O O O O O O O Si O O O Si O O O Hf O O O O O Hf O O Hf O O Hf O O O Hf O O O Hf O O O Hf O Hf O O O O O O O O O O O Hf O O Hf Hf Hf O O Hf O O Hf Hf Hf Hf Hf Hf Hf O O O Hf Hf Hf O O O O O O Hf O Ag O Ag Ag O Ag O C O Ag Ag O O C O", "tags": "010010001011001101110100101100110100100110001000000100100001011101101111112212221112112212212112212111222112122222112122222121222111111121111212111111111111111", "positions_angstrom": [[7.891, 5.193, 6.438], [9.328, 1.575, 10.584], [6.822, 0.282, 8.168], [1.609, 0.13, 8.118], [1.852, 1.55, 10.403], [0.536, 1.276, 5.996], [8.693, 3.921, 7.102], [8.406, 7.182, 8.139], [2.97, 8.923, 12.036], [0.491, 7.145, 8.031], [9.267, 4.576, 10.252], [7.783, 1.602, 9.999], [2.058, 3.404, 5.488], [9.74, 7.282, 9.078], [9.346, 6.268, 10.263], [7.041, 8.824, 9.979], [4.563, 2.6, 8.376], [1.887, 7.901, 12.817], [1.79, 5.137, 11.07], [7.679, 4.52, 10.868], [5.439, 8.671, 7.871], [9.767, 9.15, 11.514], [3.94, 5.146, 5.349], [1.858, 6.798, 5.758], [2.788, 5.477, 9.873], [4.308, 0.776, 6.048], [6.236, 5.256, 11.033], [2.313, 7.808, 14.395], [6.03, 9.64, 9.021], [7.02, 7.79, 5.965], [5.581, 8.924, 12.127], [3.874, 1.636, 12.202], [7.302, 1.797, 8.434], [9.98, 8.666, 9.964], [4.41, 7.724, 5.603], [0.564, 7.515, 6.435], [6.946, 8.252, 11.504], [9.622, 7.086, 5.807], [4.414, 2.258, 5.299], [3.021, 2.425, 11.11], [9.639, 0.292, 11.525], [1.221, 1.483, 8.92], [6.127, 2.892, 8.474], [3.434, 6.524, 6.085], [5.451, 4.351, 12.106], [3.928, 3.719, 7.422], [5.436, 10.142, 5.69], [4.317, 1.161, 7.639], [8.194, 6.815, 6.559], [3.628, 3.622, 5.833], [8.135, 2.38, 7.15], [1.81, 6.393, 12.137], [0.884, 2.815, 6.417], [3.536, 6.479, 7.695], [10.128, 1.426, 9.185], [1.424, 10.497, 6.496], [8.848, 4.271, 8.663], [2.868, 0.084, 5.76], [5.616, 8.594, 6.254], [9.475, 3.021, 11.258], [0.703, 9.109, 6.178], [6.638, 6.7, 11.649], [2.419, 3.788, 11.804], [4.784, 10.116, 10.02], [10.112, 3.799, 6.329], [3.996, 2.748, 9.858], [4.012, 6.292, 9.25], [1.507, 2.741, 7.933], [5.412, 5.516, 9.611], [0.456, 8.641, 12.506], [4.296, 8.934, 11.095], [4.122, 7.673, 10.104], [2.679, 3.384, 19.339], [4.755, 1.59, 18.11], [10.088, 0.665, 22.172], [8.34, 10.049, 21.885], [10.064, 0.788, 20.073], [6.588, 9.727, 23.696], [8.339, 7.326, 21.692], [8.336, 2.076, 21.685], [8.123, 7.603, 19.568], [1.128, 5.65, 18.096], [4.847, 4.595, 18.856], [4.837, 8.58, 23.274], [9.828, 4.315, 16.374], [7.2, 2.686, 15.086], [1.336, 8.582, 23.277], [1.336, 4.803, 21.887], [6.612, 6.224, 20.124], [4.837, 10.05, 21.882], [8.337, 3.327, 23.271], [4.13, 9.831, 17.251], [8.338, 4.801, 21.885], [0.46, 4.613, 10.379], [8.428, 1.864, 19.463], [3.088, 2.034, 23.641], [3.092, 7.286, 23.65], [3.636, 8.628, 19.608], [6.587, 5.914, 22.176], [2.975, 6.122, 19.982], [8.572, 2.555, 16.411], [9.965, 8.463, 19.513], [4.835, 4.802, 21.886], [6.584, 7.286, 23.644], [6.586, 2.035, 23.639], [8.434, 6.451, 18.033], [8.032, 3.467, 18.176], [4.833, 7.327, 21.69], [3.257, 0.921, 20.074], [4.835, 2.076, 21.685], [10.084, 2.033, 23.644], [1.337, 10.051, 21.884], [3.087, 0.665, 22.17], [1.334, 7.329, 21.695], [1.572, 1.239, 17.76], [4.805, 6.953, 19.464], [8.339, 8.579, 23.276], [2.834, 8.439, 16.31], [3.086, 9.728, 23.697], [1.334, 2.078, 21.687], [4.836, 3.327, 23.271], [10.089, 9.726, 23.7], [10.084, 7.284, 23.653], [1.168, 7.336, 19.446], [10.087, 5.917, 22.179], [9.677, 4.956, 18.396], [1.335, 3.329, 23.273], [6.589, 0.664, 22.169], [3.086, 5.917, 22.178], [3.19, 1.236, 16.745], [1.436, 8.336, 17.618], [10.22, 3.195, 19.349], [6.522, 1.069, 19.983], [4.833, 10.11, 19.135], [4.567, 2.766, 19.682], [3.05, 4.9, 17.9], [6.586, 4.475, 23.699], [6.297, 8.627, 19.163], [8.629, 0.986, 17.638], [3.834, 6.768, 17.41], [2.43, 10.327, 15.526], [10.086, 4.474, 23.701], [1.254, 1.91, 19.593], [3.085, 4.475, 23.701], [3.837, 4.134, 13.664], [3.363, 3.369, 16.535], [5.336, 3.226, 15.782], [3.111, 0.613, 13.777], [1.209, 4.341, 15.099], [7.83, 3.45, 13.064], [8.36, 8.628, 12.182], [0.247, 3.742, 15.509], [10.086, 6.027, 20.086], [6.019, 2.087, 11.489], [10.189, 9.872, 17.681], [10.357, 2.518, 15.264], [7.624, 5.902, 14.76], [8.06, 6.935, 15.068], [8.484, 7.966, 15.374]]}, "structure_after_r2SCAN": {"cell_angstrom": [10.5, 10.5, 29.0], "elements": "O Si O O O O Si O O O Si O O Si O O Si Si Si O O Si O O O Si Si O Si O O O Si O O Si Si O O Si O Si O Si O O O O Si Si O O Si O O Si O O Si O O O O O O O Si O O O Si O O O Hf O O O O O Hf O O Hf O O Hf O O O Hf O O O Hf O O O Hf O Hf O O O O O O O O O O O Hf O O Hf Hf Hf O O Hf O O Hf Hf Hf Hf Hf Hf Hf O O O Hf Hf Hf O O O O O O Hf O Ag O Ag Ag O Ag O C O Ag Ag O O C O", "tags": "010010001011001101110100101100110100100110001000000100100001011101101111112212221112112212212112212111222112122222112122222121222111111121111212111111111111111", "positions_angstrom": [[7.891, 5.193, 6.438], [9.336, 1.618, 10.566], [6.822, 0.282, 8.168], [1.609, 0.13, 8.118], [1.863, 1.518, 10.398], [0.536, 1.276, 5.996], [8.693, 3.921, 7.102], [8.406, 7.182, 8.139], [2.87, 8.944, 11.847], [0.491, 7.145, 8.031], [9.312, 4.578, 10.206], [7.79, 1.646, 10.002], [2.058, 3.404, 5.488], [9.74, 7.282, 9.078], [9.418, 6.265, 10.286], [7.03, 8.844, 9.992], [4.563, 2.6, 8.376], [1.82, 7.853, 12.566], [1.793, 5.08, 10.874], [7.714, 4.545, 10.849], [5.439, 8.671, 7.871], [9.703, 9.194, 11.474], [3.94, 5.146, 5.349], [1.858, 6.798, 5.758], [2.936, 5.34, 9.808], [4.308, 0.776, 6.048], [6.267, 5.285, 10.967], [2.336, 7.594, 14.078], [6.03, 9.64, 9.021], [7.02, 7.79, 5.965], [5.504, 8.895, 12.108], [3.882, 1.686, 12.195], [7.302, 1.797, 8.434], [9.906, 8.695, 9.934], [4.41, 7.724, 5.603], [0.564, 7.515, 6.435], [6.906, 8.27, 11.509], [9.622, 7.086, 5.807], [4.414, 2.258, 5.299], [3.015, 2.433, 11.086], [9.62, 0.333, 11.516], [1.221, 1.483, 8.92], [6.127, 2.892, 8.474], [3.434, 6.524, 6.085], [5.394, 4.416, 11.992], [3.928, 3.719, 7.422], [5.436, 10.142, 5.69], [4.317, 1.161, 7.639], [8.194, 6.815, 6.559], [3.628, 3.622, 5.833], [8.135, 2.38, 7.15], [1.703, 6.406, 11.828], [0.884, 2.815, 6.417], [3.536, 6.479, 7.695], [10.127, 1.431, 9.172], [1.424, 10.497, 6.496], [8.848, 4.271, 8.663], [2.868, 0.084, 5.76], [5.616, 8.594, 6.254], [9.54, 3.074, 11.214], [0.703, 9.109, 6.178], [6.663, 6.713, 11.627], [2.348, 3.78, 11.726], [4.758, 10.102, 9.984], [10.112, 3.799, 6.329], [4.005, 2.737, 9.853], [4.085, 6.254, 9.202], [1.507, 2.741, 7.933], [5.532, 5.56, 9.504], [0.396, 8.636, 12.435], [4.266, 8.911, 11.019], [4.135, 7.615, 10.086], [2.537, 3.291, 18.8], [4.638, 1.498, 17.535], [9.963, 0.536, 21.59], [8.215, 9.92, 21.303], [9.961, 0.651, 19.497], [6.463, 9.598, 23.114], [8.214, 7.196, 21.111], [8.21, 1.946, 21.103], [8.034, 7.427, 18.955], [1.004, 5.501, 17.522], [4.733, 4.437, 18.29], [4.712, 8.45, 22.692], [9.815, 4.035, 15.819], [7.078, 2.456, 14.63], [1.211, 8.452, 22.695], [1.211, 4.673, 21.305], [6.507, 6.085, 19.537], [4.712, 9.92, 21.3], [8.212, 3.197, 22.689], [4.122, 9.753, 16.639], [8.213, 4.671, 21.303], [0.507, 4.568, 10.11], [8.335, 1.72, 18.882], [2.963, 1.905, 23.059], [2.967, 7.156, 23.068], [3.652, 8.553, 19.004], [6.462, 5.785, 21.594], [2.864, 6.028, 19.406], [8.542, 2.285, 15.828], [9.832, 8.322, 18.964], [4.71, 4.672, 21.304], [6.459, 7.157, 23.062], [6.461, 1.905, 23.057], [8.358, 6.297, 17.393], [7.966, 3.274, 17.544], [4.708, 7.197, 21.108], [3.123, 0.811, 19.488], [4.71, 1.946, 21.103], [9.958, 1.904, 23.062], [1.212, 9.921, 21.302], [2.962, 0.536, 21.588], [1.209, 7.199, 21.113], [1.421, 1.191, 17.171], [4.711, 6.844, 18.879], [8.214, 8.449, 22.694], [2.812, 8.304, 15.919], [2.961, 9.598, 23.115], [1.208, 1.948, 21.105], [4.711, 3.197, 22.689], [9.964, 9.596, 23.118], [9.959, 7.154, 23.071], [0.993, 7.146, 18.903], [9.962, 5.787, 21.597], [9.564, 4.778, 17.768], [1.21, 3.199, 22.691], [6.464, 0.534, 21.587], [2.961, 5.787, 21.596], [3.063, 1.117, 16.187], [1.395, 8.192, 17.2], [10.091, 3.064, 18.817], [6.406, 0.916, 19.41], [4.844, 10.009, 18.522], [4.427, 2.64, 19.12], [2.933, 4.766, 17.36], [6.461, 4.345, 23.117], [6.266, 8.501, 18.524], [8.508, 0.773, 17.103], [3.796, 6.615, 16.884], [2.173, 10.124, 15.143], [9.961, 4.344, 23.119], [1.142, 1.785, 19.021], [2.96, 4.345, 23.119], [3.735, 4.469, 13.504], [3.215, 3.268, 15.984], [5.221, 3.057, 15.298], [2.896, 0.461, 13.454], [1.1, 4.163, 14.427], [7.838, 3.55, 12.914], [8.306, 8.699, 12.19], [0.179, 3.52, 14.864], [9.904, 5.859, 19.496], [6.015, 2.078, 11.513], [10.163, 9.725, 17.042], [10.278, 2.311, 14.578], [8.451, 6.172, 14.2], [8.801, 7.186, 14.64], [9.15, 8.206, 15.072]]}, "run_times": ["melt and quench of 2 cells with the learned potential PET-MAD, 64 runs (159 atoms): 2,135 to 7,452 s each on 4 vCPUs (AMD EPYC, Intel Xeon).", "r²SCAN relaxation, 126 runs (159 atoms): 114 to 886 s each on 16 vCPUs (AMD EPYC, Intel Xeon).", "HSE06 single point, 4 runs (159 atoms): 567 to 666 s each on 16 vCPUs (AMD EPYC, Intel Xeon)."]}